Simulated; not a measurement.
{"formula": "Eu3Ga8", "space_group": "Immm", "property": "magnetic moments under pressure", "method": {"name": "r²SCAN, from cells of slightly less and more volume with the shape and atoms relaxed, at 0 K", "program": "dft", "known_error": "In our tests of r²SCAN on three strongly magnetic metals, the net moment's fall with pressure was within 12% of the measured one in two of them, but three times too small in YFe₂, and in 29 crystals whose d ln m/d ln V was 1 or more, another meta-GGA found no magnetic order in half, and typically differed by a factor of two in the rest."}, "notes": ["The remaining notes are on the crystal's structure and ground state.", "r²SCAN puts Eu's filled 4f levels too high, which narrows the gap of a compound of divalent Eu or closes it, and its volume can be 5% too small.", "r²SCAN can choose the wrong magnetic order in a metal."], "caution": "The crystal's structure or ground state is in some doubt; see the notes after the results.", "structure": {"cell": {"a": 4.295, "b": 4.416, "c": 25.427}, "sites": [["Eu", "2a", 0, 0, 0], ["Eu", "4j", 0.5, 0, 0.1479], ["Ga", "4i", 0, 0, 0.2494], ["Ga", "4i", 0, 0, 0.4514], ["Ga", "4j", 0.5, 0, 0.3074], ["Ga", "4j", 0.5, 0, 0.4049]], "relaxed_in": "r²SCAN", "starting_structure": "a measured one from the Crystallography Open Database"}, "values": {"log_moment_slope_with_log_volume": 0.01, "hydrostatic_bulk_modulus_GPa": 52.8}, "ground_state": {"method": "r²SCAN", "program": "dft", "energy_above_hull_meV_per_atom": 0, "magnetic_order": "ferromagnetic", "kind_of_order_is_decided_in_this_method": false}, "notes_on_the_results": {"notes": ["With 2% less and more volume (steps of 0.02 in ln V), and the shape and atoms relaxed, in the same magnetic order, the pressure changes by +1.11 and −1.00 GPa, which is a bulk modulus of 52.8 GPa. Each 1% of volume changes a by 0.21%, b by 0.61% and c by 0.18%.", "The integral of the spin density's size, which is 1.95 μB per atom, changes by −0.02% when squeezed and by +0.02% when stretched, so d ln m/d ln V is 0.01. The net moment changes by +0.007 and −0.010 μB per formula unit.", "The remaining notes are on the crystal's structure and ground state.", "The magnetic order is undecided, since the lowest states are too close to rank with confidence."]}, "run_times": {"this_property": ["r²SCAN relaxation in a fixed cell, 6 runs (11 atoms, 400 k-points, spin-polarised): from 33 s (2 steps) to 51 s (3 steps) on 16 vCPUs (AMD EPYC), summing to 4.1 min."]}}